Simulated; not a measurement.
{"formula": "Mg2CoIn3", "space_group": "P6_3/mmc", "property": "relaxed structure and formation energy", "method": {"name": "r²SCAN", "program": "dft", "known_error": "On magnetic metals in our tests, it missed measured formation enthalpies by 0.08 eV per atom and volumes by 2% on average. Its competing phases and elements may have used any of our builds. Put on one zero, their energies agreed within 0.13 meV per atom in nine of ten, but about one magnetic run in fifty ended in another state."}, "notes": ["The hull is built from a list of measured and predicted phases of these elements, in the same method. Most of those were relaxed by a learned potential and then loosely by DFT, which in a few left the potential's cell as it was.", "In our tests the cohesive energies of 22 transition metals missed by 0.4 eV per atom on average, and a compound carries its elements' errors in proportion.", "The states at the Fermi level are averaged over about 0.1 eV.", "The formation energy is relative to hcp Mg, ferromagnetic fcc Co (lower in r²SCAN than its usual form) and tetragonal In.", "Our list of phases has no other structure of this formula, so none was compared.", "r²SCAN puts the magnetic metals Cr, Fe and Co too low in energy beside many of their compounds, so one that has been made can seem unstable, most of all where that element is among its competing phases. In our tests, the formation energies of CoSb, Co₂P, Zr₂Co, HfCo₂, FeGe, FeSi and Cr₃Si lay about 0.1 to 0.2 eV per atom above measured ones, but those of Pt's alloys with Cr or Fe (CrPt₃, FePt, FePt₃ and Fe₃Pt) lay about as far below.", "r²SCAN can give a metal moments that are too large, or that the real one lacks, and can choose the wrong order."], "caution": "Some of these results are doubtful; see the notes after them.", "structure": {"cell": {"a": 5.872, "c": 8.368}, "sites": [["Mg", "4f", "1/3", "2/3", 0.0576], ["Co", "2a", 0, 0, 0], ["In", "6h", 0.8344, 0.6688, 0.25]], "relaxed_in": "r²SCAN", "before_relaxation": {"source": "a guess, made by putting other elements into a known structure and scaling its cell", "space_group": "P6_3/mmc", "cell": {"a": 5.561, "c": 8.965}, "sites": [["Mg", "4f", "1/3", "2/3", 0.0574], ["Co", "2a", 0, 0, 0], ["In", "6h", 0.8343, 0.6686, 0.25]]}}, "values": {"formation_energy_eV_per_atom": 0.1, "energy_above_hull_meV_per_atom": 198, "cohesive_energy_eV_per_atom": 2.46, "band_gap_eV": 0.0, "states_at_fermi_level_per_eV_per_atom": 0.4, "unenhanced_sommerfeld_coefficient_mJ_per_K2_per_mol_of_atoms": 0.94, "density_g_per_cm3": 6.01, "volume_Å3_per_atom": 20.82, "magnetic_order": "antiferromagnetic", "kind_of_order_is_decided_in_this_method": true, "net_moment_μB_per_formula_unit": 0.0, "dimensions_of_bonding": 3, "is_polar": false, "nearest_neighbours_Å": {"Co–In": 2.69, "Mg–In": 3.09}, "neighbours": {"Mg": "9 In (3 at 3.09 and 6 at 3.35 Å), 4 Mg (1 at 3.22 and 3 at 3.52 Å) and 3 Co at 3.42 Å", "Co": "6 In at 2.69 Å and 6 Mg at 3.42 Å [distorted icosahedron]", "In": "2 Co at 2.69 Å, 4 In (2 at 2.92 and 2 at 2.95 Å) and 6 Mg (2 at 3.09 and 4 at 3.35 Å) [icosahedron]"}, "lowest_mixture_of_other_formulas": [{"formula": "Mg3In4", "space_group": "Cmmm", "share_of_atoms": 0.742, "formation_energy_eV_per_atom": -0.123, "structure_is_by_analogy": true}, {"formula": "Co", "share_of_atoms": 0.136}, {"formula": "MgCo2In5", "space_group": "P4_2/m", "share_of_atoms": 0.121, "formation_energy_eV_per_atom": -0.057, "structure_is_by_analogy": true}], "energy_above_that_mixture_meV_per_atom": 198}, "notes_on_the_results": {"notes": ["DFT reaches this structure both by itself and after a learned potential has taken the relaxation's first steps. No distortion of lower symmetry was looked for, except any that an order of spins or orbitals brings, so the crystal may be unstable against one.", "In its magnetic order, a distortion strains the crystal by up to 0.6% and shifts atoms by up to 0.02 Å, which is averaged out in the structure that is given."]}, "run_times": {"relaxation_and_ground_state": ["The learned potential PET-OMat, first guess at the structure, which DFT may not use (12 atoms): 9 s on 4 vCPUs (AMD EPYC).", "r²SCAN single point, 7 runs (12 atoms): from 10 s (245 k-points, light settings) to 24 s (288 k-points, spin-polarised, light settings) on 4 vCPUs (AMD EPYC), summing to 2.3 min.", "r²SCAN single point, 13 runs (spin-polarised): from 10 s (12 atoms, 245 k-points, light settings) to 2.3 min (24 atoms, 300 k-points) on 16 vCPUs (AMD EPYC), summing to 7.3 min.", "r²SCAN relaxation, 8 runs (spin-polarised): from 7 s (12 atoms, 100 k-points, 3 steps) to 4.1 min (24 atoms, 90 k-points, 9 steps) on 16 vCPUs (AMD EPYC), summing to 13 min.", "r²SCAN single point with band energies (24 atoms, 300 k-points, bands at 114 k-points, spin-polarised): 94 s on 16 vCPUs (AMD EPYC).", "Together these used 5.9 vCPU-hours."]}}